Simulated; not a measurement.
{"formula": "LaCoGe3", "space_group": "I4mm", "property": "the elastic constants, and the bulk, shear and Young's moduli, in a hybrid", "method": {"name": "small strains in a hybrid, starting from the crystal as relaxed in r²SCANh", "program": "dft", "run_in": "r²SCANh", "as_run": ["The DFT code strained the relaxed crystal in r²SCANh. Its stresses are corrected for a coarse k-mesh by runs of r²SCAN. r²SCAN has next to no gap there, so a second coarse mesh checks that correction. With unscreened exchange a metal's shear constants may be further off."], "in_general": "The crystal is strained slightly along each independent direction, in the hybrid that relaxed it and its own magnetic order. Each cell's atoms are relaxed on a coarse k-mesh, and r²SCAN's change of stress on a fine one corrects for that, except in a magnetic or correlated insulator, or where a strain nearly closes r²SCAN's gap. The moduli are Hill's means at 0 K. The DFT code relaxes the crystal and each strained cell's atoms, and gives the stresses. Our own scripts combine them and fit the constants.", "caveats": ["Those differ slightly, which adds to the error of any difference between the runs, and can by itself fail a check."]}, "caution": "Some of these results are doubtful; see the notes after them.", "values": {"bulk_modulus_in_GPa": 108, "shear_modulus_in_GPa": 65, "Young's_modulus_in_GPa": 162}, "structure": {"cell": {"a": 4.33, "c": 9.795}, "sites": [["La", "2a", 0, 0, 0], ["Co", "2a", 0, 0, 0.3342], ["Ge", "2a", 0, 0, 0.5671], ["Ge", "4b", 0, 0.5, 0.2423]], "relaxed_in": "r²SCANh", "starting_structure": "a measured one from the Crystallography Open Database"}, "notes_on_the_results": {"notes": ["The DFT code strained the relaxed crystal in r²SCANh. Its stresses are corrected for a coarse k-mesh by runs of r²SCAN. r²SCAN has next to no gap there, so a second coarse mesh checks that correction. With unscreened exchange a metal's shear constants may be further off.", "Elastic constants in GPa (atoms relaxed under strains of about 2%, x along a and y in the plane of a and b): C₁₁ = 201, C₁₂ = 60.7, C₁₃ = 64.2, C₃₃ = 191, C₄₄ = 60.8, C₆₆ = 69.2.", "A polycrystal, by Hill's mean: bulk modulus 108 GPa, shear modulus 65.0 GPa, Young's modulus 162 GPa, Poisson's ratio 0.25.", "With 243 k-points on the coarse mesh in place of 147, the bulk and shear moduli are 108 and 63.1 GPa, and single strains' stiffnesses move by up to 5%.", "Held at r²SCANh's lattice and not its own, and with its atoms relaxed, r²SCAN gives a bulk modulus of 109 GPa and a shear modulus of 61.4 GPa."], "on_the_method": {"caveats": ["With 243 k-points on the coarse mesh in place of 147, the bulk and shear moduli are 108 and 63.1 GPa, and single strains' stiffnesses move by up to 5%."]}}, "run_times": {"this_calculation": ["r²SCAN relaxation in a fixed cell for the elastic constants, 5 runs (5 atoms, 16×16×16 k-mesh): from 47 s (4 steps) to 3.2 min (6 steps) on 16 vCPUs (AMD EPYC), summing to 10 min.", "r²SCANh relaxation in a fixed cell for the elastic constants, 4 runs (5 atoms, 147 k-points): from 2.2 min (4 steps) to 5.4 min (7 steps) on 16 vCPUs (AMD EPYC), summing to 15 min.", "r²SCAN single point for the elastic constants, 8 runs (5 atoms): from 9 s (147 k-points) to 12 s (243 k-points) on 4 vCPUs (AMD EPYC), summing to 82 s.", "r²SCAN single point for the elastic constants, 4 runs (5 atoms, 16×16×16 k-mesh): 23 to 72 s each on 16 vCPUs (AMD EPYC), summing to 2.5 min.", "r²SCANh single point for the elastic constants, 4 runs (5 atoms, 243 k-points): 72 s to 2.1 min each on 16 vCPUs, summing to 6.3 min.", "Together these used 9.3 vCPU-hours."]}}